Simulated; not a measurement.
{"formula": "CoAu2(CN)8·8H2O", "space_group": "P-1", "property": "Bader charges", "method": {"name": "r²SCAN+rVV10, with Bader's analysis of the density", "program": "our DFT code", "known_error": "In our tests on over 100 crystals, our DFT code's and VASP's mean charges of an element differed by 0.01 e in the median, and by about 0.3 e at most, in perchlorates, where our DFT code's match a calculation with all the electrons."}, "notes": ["A Bader charge is not an oxidation state: in a salt it's usually smaller, and in an alloy it also counts how the atoms share the space.", "Our own script averages the atoms' charges, and gives any maximum of the density on a bond between two like atoms of a non-metal or metalloid to those atoms.", "The values leave out spin–orbit coupling.", "The remaining notes are on the crystal's structure and ground state.", "Without a U, the gap in r²SCAN+rVV10 of a compound with moments on an open d shell can be several times too narrow.", "r²SCAN+rVV10 can choose the wrong magnetic order, or give one to a crystal that really has none."], "caution": "The crystal's structure or ground state is in some doubt; see the notes after the results.", "structure": {"cell": {"a": 6.378, "b": 8.295, "c": 10.093, "alpha": 93.16, "beta": 105.59, "gamma": 99.5}, "sites": [["Co", "1a", 0, 0, 0], ["Au", "1f", 0.5, 0, 0.5], ["Au", "1g", 0, 0.5, 0.5], ["C", "2i", 0.0069, 0.4232, 0.6842], ["C", "2i", 0.1003, 0.7294, 0.5917], ["C", "2i", 0.3198, 0.0076, 0.3063], ["C", "2i", 0.4512, 0.2233, 0.5518], ["O", "2i", 0.0159, 0.2532, 0.0335], ["O", "2i", 0.2564, 0.035, 0.9129], ["O", "2i", 0.3991, 0.4489, 0.1637], ["O", "2i", 0.4131, 0.7039, -0.0002], ["N", "2i", 0.0168, 0.3823, 0.7926], ["N", "2i", 0.1575, 0.8618, 0.6465], ["N", "2i", 0.2174, 0.0123, 0.1939], ["N", "2i", 0.4256, 0.3533, 0.5827], ["H", "2i", 0.0173, 0.3016, 0.9462], ["H", "2i", 0.1476, 0.3186, 0.1023], ["H", "2i", 0.2304, -0.003, 0.8158], ["H", "2i", 0.264, 0.7295, 0.9718], ["H", "2i", 0.3841, 0.1275, 0.9414], ["H", "2i", 0.4048, 0.6188, 0.0635], ["H", "2i", 0.4722, 0.4955, 0.2589], ["H", "2i", 0.4993, 0.3913, 0.1281]], "relaxed_in": "r²SCAN+rVV10", "starting_structure": "a measured one from the Crystallography Open Database"}, "values": {"mean_charges_e": {"Co": 1.49, "Au": 0.87, "C": 0.92, "O": -1.26, "N": -1.35, "H": 0.64}, "mean_basin_volumes_Å3": {"Co": 8.9, "Au": 19.9, "C": 11.6, "O": 18.3, "N": 21.6, "H": 1.8}}, "ground_state": {"method": "r²SCAN+rVV10", "program": "our DFT code", "energy_above_hull_meV_per_atom": 293, "magnetic_order": "ferromagnetic", "kind_of_order_is_decided_in_this_method": false}, "notes_on_the_results": {"notes": ["The basins leave out 3% of the cell, where the density is under 0.001 electrons per bohr³.", "The remaining notes are on the crystal's structure and ground state.", "Its volume ends 6% smaller than in the measured structure from which it began. The calculation leaves out thermal and zero-point expansion.", "The magnetic order is undecided, since the lowest states are too close to rank with confidence."]}, "run_times": {"this_property": ["Our DFT code, r²SCAN+rVV10 single point with Bader charges (43 atoms, 96 k-points, spin-polarised): 1.9 min on 16 vCPUs (AMD EPYC)."]}}